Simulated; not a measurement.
{"formula": "Rb2TaNbO6", "space_group": "Fm-3m", "property": "effective masses", "method": {"name": "r²SCAN without spin–orbit coupling or phonons, as the bare bands' conductivity masses, averaged over each edge's carriers at 300 K", "program": "The DFT code and BoltzTraP2 26.3.1", "known_error": "In our tests against HSE06 with spin–orbit coupling, r²SCAN's mean masses were 8% off for the electrons of 12 semiconductors and 13% off for the holes of nine, which were mostly too light."}, "notes": ["The distance to the next band is the least at one k-point, among the states within 0.1 eV of the edge.", "Spin–orbit coupling on its heavy atoms can change the masses markedly.", "The remaining notes are on the crystal's structure and ground state.", "The gap in r²SCAN is typically 20 to 30% too narrow, by our tests."], "values": {"electron_mass_mₑ": 0.47, "electron_density_of_states_mass_mₑ": 1.9, "effective_density_of_conduction_states_at_300_K_per_cm3": 6.7e+19, "conduction_bottom_at": "Γ", "distance_to_the_next_conduction_band_eV": 0.0, "hole_mass_mₑ": 2.1, "hole_density_of_states_mass_mₑ": 7.7, "effective_density_of_valence_states_at_300_K_per_cm3": 5.3e+20, "valence_top_at": "Γ", "distance_to_the_next_valence_band_eV": 0.0}, "structure": {"cell": {"a": 8.073}, "sites": [["Rb", "8c", 0.25, 0.25, 0.25], ["Ta", "4a", 0, 0, 0], ["Nb", "4b", 0.5, 0.5, 0.5], ["O", "24e", 0.2497, 0, 0]], "relaxed_in": "r²SCAN", "starting_structure": "a calculated one from the Alexandria database"}, "ground_state": {"method": "r²SCAN", "program": "dft", "energy_above_hull_meV_per_atom": 38, "magnetic_order": "none"}, "notes_on_the_results": {"notes": ["Three bands meet at the conduction bottom, to within 5 meV.", "Three bands meet at the valence top, to within 5 meV."]}, "run_times": {"this_property": ["r²SCAN single point with band energies, 2 runs (10 atoms, 4×4×4 k-mesh): 5 s (bands at 22 k-points) and 13 s (bands at 117 k-points) on 4 vCPUs (Intel Xeon).", "r²SCAN single point with band energies, 4 runs (10 atoms, 4×4×4 k-mesh): from 5 s (bands at 206 k-points) to 10 s (bands at 320 k-points) on 16 vCPUs (Intel Xeon), summing to 30 s.", "BoltzTraP2, band interpolation and Boltzmann transport (10 atoms, 9 bands, 570 irreducible k-points): 27 s on 4 vCPUs (AMD EPYC).", "Together these used 11 vCPU-minutes."]}}